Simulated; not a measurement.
{"formula": "GaTe", "space_group": "R3m", "property": "spontaneous polarisation and its reversal", "method": {"name": "r²SCAN+rVV10, by the Berry phase along a path from a relaxed non-polar structure, at 0 K", "program": "The DFT code, with our own scripts for that structure, the path, the branch and the barrier", "known_error": "The error of these figures isn't known, since our tests against measurement counted no such run."}, "notes": ["Of two far references that were found, DFT was given only the one that a learned potential, PET-OMat, chose after relaxing each itself. No value here is the potential's.", "References were sought only in the crystal's primitive cell. An antipolar order that needs a larger cell wasn't tried, and could lie far lower, even below the crystal.", "The search can miss a real ferroelectric, as in our tests it did NaNO₂, which reverses by turning its groups.", "The values leave out spin–orbit coupling.", "The remaining notes are on the crystal's structure and ground state.", "Without spin–orbit coupling, a narrow gap in r²SCAN+rVV10 of a compound of Sb, Te, Hg or Tl can be too wide as well as too narrow."], "caution": "Some of these results are doubtful; see the notes after them.", "values": {"spontaneous_polarisation_μC_per_cm2": null, "switching_barrier_upper_bound_meV_per_atom": null, "polar_well_depth_upper_bound_meV_per_atom": null, "ideal_switching_field_upper_bound_MV_per_cm": null}, "structure": {"cell": {"a": 4.071, "c": 25.381}, "sites": [["Ga", "3a", 0, 0, 0], ["Ga", "3a", 0, 0, 0.0956], ["Te", "3a", 0, 0, 0.2839], ["Te", "3a", 0, 0, 0.4785]], "relaxed_in": "r²SCAN+rVV10", "starting_structure": "a calculated one from the Alexandria database"}, "ground_state": {"method": "r²SCAN+rVV10", "program": "dft", "energy_above_hull_meV_per_atom": 0, "magnetic_order": "none"}, "notes_on_the_results": {"notes": ["This run failed a check, so its figures are only in these notes, as calculated, and aren't given as values. The route that was found is so long and so high that it says little of the crystal's own polarisation.", "The polarisation came out as 0.3 μC/cm², along −c. The polarisation is the change from the reference, a non-polar structure halfway to the reversed crystal, on the one branch that the Berry phase follows over 10 points of a path from there to the crystal, which are interpolated and not relaxed. It is the charge that this route carries, and one that moves other atoms, or turns whole molecules, can give another size or the opposite sign.", "Relaxed with its symmetry held, the reference has space group R-3m, and came out 2.3 meV per atom above the crystal.", "With its own axes and origin, it has a = 4.084 Å and c = 25.261 Å, with Ga at 6c (0, 0, 0.0478) and Te at 6c (0, 0, 0.2361).", "From the reference to the crystal, the crystal's sites move along the polarisation by Ga1 0.00, Ga2 0.00, Te1 0.00 and Te2 0.00 Å, measured from the mean of the Te atoms. The largest shift in any direction is 1.51 Å, of Ga.", "Barrier to reversal: at most 317 meV per atom, at 40% of the way from the crystal to the reference. The points between the two are interpolated and not relaxed, so the hump may be far smaller or absent on a better path, and another route could be easier. Without the hump, the barrier would be the reference's own height.", "No switching field is given, since the polarisation is under 1 μC/cm².", "The path has a gap at every point that was calculated, and the reference's is 0.40 eV.", "The search found only far references, which take a large shear, or a shift of over 1.2 Å for some atom or 0.56 Å as a root mean square. A real crystal may well not switch by so long a route.", "A path with a barrier of over 300 meV per atom doesn't show that a field could reverse the crystal."]}, "run_times": {"this_property": ["The learned potential PET-OMat, screening of polarisation-switching paths (4 atoms, 2 paths): 16 s on 4 vCPUs (AMD EPYC).", "r²SCAN+rVV10 relaxation, 2 runs (4 atoms, 144 k-points): 22 s (4 steps) and 37 s (11 steps) on 4 vCPUs (Intel Xeon).", "r²SCAN+rVV10 relaxation (4 atoms, 324 k-points, 5 steps): 11 s on 16 vCPUs (Intel Xeon).", "r²SCAN+rVV10 single point with band energies (4 atoms, 192 k-points, bands at 288 k-points): 8 s on 16 vCPUs (Intel Xeon).", "r²SCAN+rVV10 single point with band energies, 2 runs (4 atoms, 192 k-points): 13 s (bands at 26 k-points) and 14 s (bands at 69 k-points) on 4 vCPUs (Intel Xeon).", "r²SCAN+rVV10 single point with Berry-phase polarisation, 9 runs (4 atoms, 10×10×10 k-mesh): 8 to 30 s each on 16 vCPUs, summing to 2.8 min.", "r²SCAN+rVV10 single point with Berry-phase polarisation (4 atoms, 10×10×10 k-mesh): 18 s on 4 vCPUs (Intel Xeon).", "Together these used 58 vCPU-minutes."]}}